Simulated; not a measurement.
{"formula": "CsUNbO6", "space_group": "P2_1/c", "property": "refractive index and optical absorption", "method": {"name": "r²SCAN by independent particles, moved to HSE06's gap, without excitons, local fields, phonons or spin–orbit coupling", "program": "dft", "known_error": "In our tests on 54 crystals with direct gaps over 1.2 eV, it missed the refractive index measured below the gap by 3% on average, while Abbe numbers were about a quarter too high, and absorption near the edge was often only half the measured."}, "notes": ["The onsets share the error of HSE06's gap.", "The remaining notes are on the crystal's structure and ground state.", "Where empty 5f levels set the gap, that in r²SCAN can be far narrower than a hybrid functional's, and we haven't tested it against measurement.", "With spin–orbit coupling a gap in r²SCAN is usually too narrow, so it needn't be nearer the real one than the gap without."], "caution": "Some of these results are doubtful; see the notes after them.", "structure": {"cell": {"a": 7.577, "b": 8.729, "c": 10.703, "beta": 104.61}, "sites": [["Cs", "4e", 0.0384, 0.2262, 0.3585], ["U", "4e", 0.4872, 0.0177, 0.1784], ["Nb", "4e", 0.3865, 0.6504, 0.9444], ["O", "4e", 0.1515, 0.6329, 0.9288], ["O", "4e", 0.2469, 0.0604, 0.1262], ["O", "4e", 0.2723, 0.0222, 0.7676], ["O", "4e", 0.425, 0.7126, 0.7795], ["O", "4e", 0.4655, 0.0585, 0.3895], ["O", "4e", 0.4646, 0.6473, 0.5052]], "relaxed_in": "r²SCAN", "starting_structure": "a measured one from the Crystallography Open Database"}, "values": {"refractive_index_at_long_wavelengths": 1.84, "electronic_permittivity": 3.37, "refractive_index_at_589_nm": 1.87, "refractive_index_at_589_nm_by_polarisation": {"along b": 1.84, "nearly perpendicular to the ab plane": 1.86, "at 5° from a": 1.92}, "birefringence_at_long_wavelengths": 0.085, "birefringence_at_589_nm": 0.075, "abbe_number": 30, "onset_of_direct_absorption_at_1_per_μm_eV": 4.3, "onset_above_band_gap_eV": 0.02, "onset_of_direct_absorption_at_10_per_μm_eV": 4.64, "direct_absorption_at_589_nm_per_μm": 0, "efficiency_of_an_ideal_solar_cell_0.5_μm_thick_by_direct_absorption_percent": 0.0}, "ground_state": {"method": "r²SCAN", "program": "dft", "energy_above_hull_meV_per_atom": 0, "magnetic_order": "none"}, "notes_on_the_results": {"notes": ["Every transition is moved up by 1.61 eV, which makes the least direct gap 4.28 eV, as in HSE06. That is also its band gap, to within 0.02 eV.", "The transition across r²SCAN's least direct gap, at Γ, is weak: its Kane energy 2|p|²/m is 0.07 eV, as a mean over polarisations. Several states lie at each end, and the Kane energy is summed over those at one end. No transition at that point up to 3.0 eV higher has a mean Kane energy of 1 eV.", "Some polarisation reaches 1 per μm at 4.28 eV, and at 4.71 eV all of them do, a spread of 0.44 eV. The first polarisation lies along c and the last perpendicular to the bc plane, 88° apart.", "Up to 11 eV, the mean ε₂, smoothed by 0.1 eV, has peaks of 2.3 at 5.0 eV, 1.6 at 6.9 eV, 4.0 at 8.4 eV and 3.4 at 10.5 eV.", "With an empty 5f shell, the real absorption can begin far under HSE06's gap. UO₃'s begins about 1 eV under it (Wei et al., Chem. Sci. 16, 6744, 2025), and uranyl salts absorb from 2.5 eV (Skrodzki et al., Sci. Rep. 8, 11629, 2018), though our HSE06 gives UO₂F₂ a gap of 5.0 eV. If p, d or f levels of uranium form a band edge, spin–orbit coupling mixes them, which can brighten a weak or forbidden transition, though not one that parity forbids, and can shrink the spread between polarisations. r²SCAN misplaces the f levels of uranium, so the transitions from or to them are unreliable.", "Spin–orbit coupling, which is left out, narrows the least direct gap by 0.36 eV, and may move the onsets by as much.", "A uranyl group also absorbs light from about 2.5 eV (Skrodzki et al., 2018, Sci. Rep. 8, 11629), by an excitation within the group, which a band gap leaves out.", "The remaining notes are on the crystal's structure and ground state.", "The ground state's band edges weren't searched for again with spin–orbit coupling, so its gap with that may be too wide."]}, "run_times": {"this_property": ["HSE06 single point with band energies (36 atoms, 18 k-points, bands at 6 k-points): 2.9 min on 32 vCPUs (AMD EPYC).", "r²SCAN single point with independent-particle optics (36 atoms, 24 k-points, 12-point k-mesh for the optics, 345 bands, k·p interpolation between the k-points): 70 s on 16 vCPUs (AMD EPYC).", "r²SCAN single point with independent-particle optics (36 atoms, 24 k-points, 1 k-point for the optics, 132 empty bands): 39 s on 16 vCPUs (AMD EPYC).", "Together these used 2.0 vCPU-hours."]}}